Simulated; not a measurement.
{"defect": "Sc in place of Al", "place": "2.4 Å from the electrode's outer plane at interface 1", "stack": "amorphous Al₂O₃ between Mo(110) electrodes with 6.2 more O per nm²", "series": ["Sc in place of the oxide's cation, in a stack of amorphous Al₂O₃ between Mo(110) electrodes with 6.2 more O per nm², by its depth", "Impurities in place of the oxide's cation at interface 1, in a stack of amorphous Al₂O₃ between Mo(110) electrodes with 6.2 more O per nm², by the element", "Sc in place of the oxide's cation at the interface, for amorphous Al₂O₃ between electrodes, by the electrode"], "model": "The clean cell has 259 atoms and an area of 112 Å², with sides of 10.3 and 10.9 Å. It repeats the electrode and the oxide with no vacuum, so it's a shorted capacitor with two interfaces, whose outer planes of metal are 19.3 Å apart. The electrode is 5 atomic planes of bcc Mo(110). It has r²SCAN's lattice. The oxide has 7 O atoms beyond its formula for each interface. So thin a glass lies partly in layers along the electrodes. The learned potential PET-MAD melted the oxide and cooled it over 19 ps to its bulk's density, with springs that kept the electrode whole and the layers from mixing. r²SCAN took one of 3 such stacks, in which less space charge was frozen than in the lowest, tried 14 local disturbances on it (none of the last round lowered it by over 0.06 eV), and relaxed its atoms and period. It is one model, and a real interface has many structures. A barrier comes from a straight line through the oxide's inner potentials, extended towards the metal, though in a glass they can bend. ", "method": "Plane-wave PAW DFT, with waves that fade out about a cutoff of 510 eV and end at 561, a shifted 2×2×1 k-mesh and 0.2 eV of Gaussian smearing, extrapolated to none. The meta-GGA r²SCAN relaxed all the atoms. The screened hybrid HSE06, the meta-GGA LAK and the GGA PBEsol are single points on its structures. Each functional's last run had a search for lower electronic states, and a free spin unless a note says otherwise. A hybrid gives the oxide the widest gap of these, and is the least suited to the metal. The learned potential PET-MAD relaxed 13 starts at this site. r²SCAN relaxed 2 of the resulting forms. Before r²SCAN's lowest form was chosen, another learned potential relaxed 64 distortions of the best so far, and r²SCAN relaxed 2 of the new forms that it gave. The lattice is the clean stack's. Every formation energy includes r²SCAN's step to a 4×4×1 mesh, which is −0.00 eV. The oxide's band edges are its bulk's in the same functional, lined up by the potential at its inner atoms. A glass's lie in the tails of its bands. The cell is neutral, so any charge on the defect comes from the electrodes, whose Fermi level sets it. Every value is for this cell's 8.9 × 10¹³ defects per cm², with no correction to a lone defect. Inside the oxide that density favours smaller charges, lowers a positive defect's levels and raises a negative one's. No value has vibrations or temperature.", "known_errors": "Against 10 measured barriers for electrons, in stacks with stoichiometric interfaces, HSE06 was 1.34 eV off on average (42% of their size), mostly too low. That failed our check, as it did no better between like cases than predicting no change. Against 8 measured barriers for electrons, in stacks with oxidised interfaces, HSE06 was 0.80 eV off on average (25% of their size), mostly too low. That failed our check, as it did no better between like cases than predicting no change. A defect's shift of the barrier had the measured sign in 9 of 9 cases in HSE06, as a median over sites, though 7 of those medians were under 0.1 eV. No formation energy or size of a shift was checked. Where this model's barriers differ from a real gate's, a defect inside the oxide can take another charge there, and its energy differs by about its charge times that. In r²SCAN, doubling the cell's area (at one k-point) lowered the formation energies of charged defects inside the oxide by 0.07 to 0.21 eV in HfO₂ (four cases, averaging 3.5% of their mean size) and by 0.4 to 0.5 eV in SiO₂ (three, 23%). It moved two in amorphous Al₂O₃ by −0.1 and +0.7 eV, the second of which had rebuilt the small cell's glass, and two at an interface by up to 0.06 eV. A harder search, from other random starts, agreed within 0.02 eV in 22 of 23 sampled cases, and lowered one O vacancy in a glass by 1.4 eV (23%). Both used only PET-MAD. Further starts from another learned potential lowered 5 of 50 cases by over 0.1 eV, by a median of 0.4 eV (19%) and up to 4.8, and the method says whether this case had those. No search annealed, so a lower form can still be missed, above all in a glass.", "conventions": "A formation energy exchanges atoms with hcp Sc and fcc Al. A solid element has its r²SCAN structure and no spin, and a hybrid's energy for a metal is a doubtful zero. Edges and peaks count from the Fermi level, and the near atoms' places from the defect, with z rising through the oxide from interface 1 to 2. The barrier runs from the Fermi level to the oxide's conduction edge. The bands' shift fades towards a far electrode because the two are shorted. The barrier's shift follows that of the bands back to the nearer interface, and a positive one raises the electrode's effective work function. A peak is one in the density of Kohn–Sham states on the oxide's atoms near the defect, between −5 and +2.8 eV, and isn't a charge transition level. An orbital of both spins that lay wholly on those atoms would count as two states.", "the_site_in_the_clean_stack_in_r²SCAN": [{"atom": "Al113", "bonds_angstrom": ["O 1.80", "O 1.83", "O 1.84", "O 1.88", "O 2.05"], "bader_charge": 2.56}], "formation_energy_eV": {"HSE06": -1.48, "LAK": -1.24, "r²SCAN": -1.32, "PBEsol": -1.33}, "electron_barrier_of_the_clean_interface_eV": {"HSE06": 1.79, "LAK": 1.5, "r²SCAN": 1.46, "PBEsol": 1.01}, "shift_of_that_barrier_eV": {"HSE06": 0.05, "LAK": 0.05, "r²SCAN": 0.05, "PBEsol": 0.04}, "agreement_of_the_functionals": {"formation_energy": "the same sign in all, with a spread of 0.24 eV, or 18% of its mean size", "shift_of_the_barrier": "the same sign in all, with a spread of 0.01 eV"}, "relaxed_structure": {"r²SCAN": {"bonds_angstrom": {"Sc260": {"O214": 2.0, "O97": 2.01, "O227": 2.04, "O251": 2.08, "O150": 2.23, "Mo80": 3.55}}, "broken_bonds_angstrom": {"O147–Al217": 2.5}, "largest_move_of_a_host_atom_angstrom": {"within 5 Å": 0.3, "beyond": 0.15}, "near_atoms_angstrom": {"Sc260": [0.0, 0.0, 0.0], "O214": [0.66, -1.16, 1.49], "O97": [0.22, 1.78, 0.91], "O227": [-1.75, -0.46, 0.93], "O251": [1.73, 0.01, -1.15], "O150": [-0.52, -1.79, -1.21], "Al222": [-1.01, -1.74, 2.11], "Mo67": [0.87, 1.27, -2.55], "Mo70": [1.17, -1.58, -2.46], "Mo71": [-1.67, -0.77, -2.56], "Al225": [-3.03, 0.62, 0.56], "Al226": [2.26, -0.84, 2.15], "O168": [2.81, 0.71, 1.47], "Al142": [1.83, 2.28, 1.61], "O247": [-3.04, 0.78, -1.22], "Mo80": [-1.68, 1.99, -2.42], "Al217": [-0.49, 3.36, 1.36]}}}, "other_minima_without_the_electronic_search": {"r²SCAN": [{"eV_higher": 0.51, "bonded_to": "four O and two Mo"}, {"eV_higher": 0.69, "bonded_to": "five O"}]}, "electrons": {"HSE06": {"oxide_edges_nearest_the_defect_in_the_clean_stack_eV": {"valence": -3.65, "conduction": 1.79}, "those_edges_as_the_layer_of_defects_shifts_them_eV": {"valence": -3.62, "conduction": 1.82}, "peaks_that_it_adds_in_that_gap": "none found", "bader_electrons_gained_by_the_electrode": 0.05, "bader_charges": {"Sc260": 2.07, "O214": -1.61, "O97": -1.64, "O227": -1.62, "O251": -1.25, "O150": -1.23, "Mo80": 0.18}, "their_changes_from_the_clean_stack": {"O214": 0.1, "O97": 0.09, "O227": 0.09, "O251": 0.12, "O150": 0.07, "Mo80": -0.06}, "spin_on_the_near_atoms_muB": 0.0, "shift_of_the_oxide's_bands_eV_by_distance_from_that_interface": {"4 Å": 0.03, "7 Å": 0.03, "10 Å": 0.01, "13 Å": 0.0, "16 Å": -0.01}}, "LAK": {"oxide_edges_nearest_the_defect_in_the_clean_stack_eV": {"valence": -2.98, "conduction": 1.5}, "those_edges_as_the_layer_of_defects_shifts_them_eV": {"valence": -2.95, "conduction": 1.53}, "peaks_that_it_adds_in_that_gap": "none found", "bader_electrons_gained_by_the_electrode": 0.02, "bader_charges": {"Sc260": 2.05, "O214": -1.61, "O97": -1.64, "O227": -1.62, "O251": -1.26, "O150": -1.24, "Mo80": 0.14}, "their_changes_from_the_clean_stack": {"O214": 0.11, "O97": 0.1, "O227": 0.09, "O251": 0.12, "O150": 0.08, "Mo80": -0.07}, "spin_on_the_near_atoms_muB": 0.0, "shift_of_the_oxide's_bands_eV_by_distance_from_that_interface": {"4 Å": 0.03, "7 Å": 0.03, "10 Å": 0.0, "13 Å": 0.0, "16 Å": -0.01}}, "r²SCAN": {"oxide_edges_nearest_the_defect_in_the_clean_stack_eV": {"valence": -2.92, "conduction": 1.46}, "those_edges_as_the_layer_of_defects_shifts_them_eV": {"valence": -2.88, "conduction": 1.49}, "peaks_that_it_adds_in_that_gap": "none found", "bader_electrons_gained_by_the_electrode": 0.02, "bader_charges": {"Sc260": 2.02, "O214": -1.6, "O97": -1.63, "O227": -1.61, "O251": -1.23, "O150": -1.21, "Mo80": 0.18}, "their_changes_from_the_clean_stack": {"O214": 0.11, "O97": 0.1, "O227": 0.1, "O251": 0.13, "O150": 0.08, "Mo80": -0.07}, "spin_on_the_near_atoms_muB": 0.0, "shift_of_the_oxide's_bands_eV_by_distance_from_that_interface": {"4 Å": 0.03, "7 Å": 0.03, "10 Å": 0.01, "13 Å": 0.0, "16 Å": -0.01}}, "PBEsol": {"oxide_edges_nearest_the_defect_in_the_clean_stack_eV": {"valence": -2.6, "conduction": 1.01}, "those_edges_as_the_layer_of_defects_shifts_them_eV": {"valence": -2.57, "conduction": 1.04}, "peaks_that_it_adds_in_that_gap": "none found", "bader_electrons_gained_by_the_electrode": 0.04, "bader_charges": {"Sc260": 1.93, "O214": -1.56, "O97": -1.58, "O227": -1.57, "O251": -1.17, "O150": -1.15, "Mo80": 0.19}, "their_changes_from_the_clean_stack": {"O214": 0.12, "O97": 0.11, "O227": 0.1, "O251": 0.13, "O150": 0.09, "Mo80": -0.07}, "spin_on_the_near_atoms_muB": 0.0, "shift_of_the_oxide's_bands_eV_by_distance_from_that_interface": {"4 Å": 0.03, "7 Å": 0.02, "10 Å": 0.0, "13 Å": 0.0, "16 Å": -0.01}}}, "run_times": ["search of the defect's forms with the learned potential PET-MAD (259 atoms): 249 s on 16 vCPUs (AMD EPYC).", "relaxation with r²SCAN, 5 runs (259 atoms): 69 to 669 s each on 16 vCPUs (AMD EPYC, AMD EPYC 9755, Intel Xeon).", "single point with r²SCAN, 4 runs (259 atoms): 315 to 1,446 s each on 16 vCPUs (AMD EPYC, Intel Xeon).", "relaxations with a learned potential, and not DFT (259 atoms): 16 s on one shared H100.", "single point with HSE06 (259 atoms): 155 s on one H200.", "run in the DFT code that needed a larger machine (259 atoms): 1,699 s on 32 vCPUs (AMD EPYC).", "single point with HSE06 (259 atoms): 142 s on one H100.", "single point with LAK, 2 runs (259 atoms): 894 to 1,308 s each on 16 vCPUs (AMD EPYC, Intel Xeon 6975P-C).", "single point with PBEsol, 2 runs (259 atoms): 379 to 817 s each on 16 vCPUs (AMD EPYC, Intel Xeon)."]}